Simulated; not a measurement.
{"formula": "Zr3TiAu4", "space_group": "P4mm", "property": "magnetic ground state among collinear orders", "method": {"name": "r²SCAN", "program": "dft", "known_error": "On metals with no moment on V to Ni or in an f shell in our tests, it told rightly whether a magnet has a net moment or is an antiferromagnet in 4 of 7, gave moments to 7 of 18 that have no magnetic order, and made weak magnets' moments several times too large. Its competing phases and elements may have used any of our builds. Put on one zero, their energies agreed within 0.13 meV per atom in nine of ten, but about one magnetic run in fifty ended in another state."}, "notes": ["The values leave out spin–orbit coupling."], "values": {"magnetic_order": "none", "kind_of_order_is_decided_in_this_method": true, "net_moment_μB_per_formula_unit": 0.0}, "structure": {"cell": {"a": 4.945, "c": 6.279}, "sites": [["Zr", "1a", 0, 0, 0], ["Zr", "2c", 0.5, 0, 0.2995], ["Ti", "1b", 0.5, 0.5, 0.0059], ["Au", "1a", 0, 0, 0.5252], ["Au", "1b", 0.5, 0.5, 0.5332], ["Au", "2c", 0.5, 0, 0.7877]], "relaxed_in": "r²SCAN", "starting_structure": "a calculated one from the Open Quantum Materials Database"}, "ground_state": {"method": "r²SCAN", "program": "dft", "energy_above_hull_meV_per_atom": 41}, "notes_on_the_results": {"notes": ["No lower state came from starting with parallel or opposed spins. The first, coarse run had moments, which died in the relaxation."]}}